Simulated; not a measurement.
{"formula": "CuAu4Ga2", "space_group": "R-3m", "property": "plasma frequency and Fermi velocity", "method": {"name": "r²SCAN", "program": "The DFT code and BoltzTraP2 26.3.1", "known_error": "In our tests on 28 metals, its plasma frequencies missed the measured ones by 13% in the median and were mostly too high, most of all in the magnets Fe and FeSn, at 1.7 and 2.6 times the measured."}, "notes": ["BoltzTraP2 interpolated the bands from 3818 irreducible k-points. The sums over the Fermi surface are at 300 K, without spin–orbit coupling. The plasma frequency is Drude's, unscreened. All electrons are taken to have one mean free path λ, which isn't calculated. Correlations that make electrons heavier are left out."], "structure": {"cell": {"a": 4.378, "c": 21.305}, "sites": [["Cu", "3a", 0, 0, 0], ["Au", "6c", 0, 0, 0.1265], ["Au", "6c", 0, 0, 0.3782], ["Ga", "6c", 0, 0, 0.2484]], "relaxed_in": "r²SCAN", "starting_structure": "a calculated one from the Alexandria database"}, "values": {"plasma_frequency_eV": 7.31, "rms_fermi_velocity_1e5_m_per_s": 10.8, "resistivity_times_mean_free_path_1e-16_ohm_m2": 10.5, "lowest_plasma_frequency_eV": 6.05, "highest_plasma_frequency_eV": 7.86, "resistivity_times_mean_free_path_along_best_axis_1e-16_ohm_m2": 9.38, "resistivity_times_mean_free_path_along_worst_axis_1e-16_ohm_m2": 13.7}, "ground_state": {"method": "r²SCAN", "program": "dft", "energy_above_hull_meV_per_atom": 44, "magnetic_order": "none"}, "notes_on_the_results": {"notes": ["The plasma frequency is 7.86 eV in the ab plane and 6.05 along c, with a root mean square of 7.31. On their own k-mesh, these sums have 0.29 states per eV and atom at the Fermi level.", "The resistivity times λ is 9.38 × 10⁻¹⁶ Ω m² in the ab plane and 13.7 along c, with a harmonic mean of 10.5."]}, "run_times": {"this_property": ["r²SCAN single point with band energies, 2 runs (7 atoms, 392 k-points): 12 s (bands at 88 k-points) and 19 s (bands at 213 k-points) on 4 vCPUs (AMD EPYC).", "r²SCAN single point with band energies, 9 runs (7 atoms, 392 k-points): from 9 s (bands at 320 k-points) to 19 s (bands at 1,272 k-points) on 16 vCPUs (AMD EPYC), summing to 2.1 min.", "BoltzTraP2, band interpolation and Boltzmann transport, 4 runs (7 atoms, 5 bands): from 9 s (88 irreducible k-points) to 18 s (1,248 irreducible k-points) on 4 vCPUs (AMD EPYC), summing to 50 s.", "BoltzTraP2, band interpolation and Boltzmann transport (7 atoms, 5 bands, 3,818 irreducible k-points): 51 s on 32 vCPUs (AMD EPYC).", "Together these used 66 vCPU-minutes."]}}